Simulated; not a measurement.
{"formula": "HgCd3Se4", "space_group": "Pmn2_1", "property": "band gap", "method": {"name": "HSE06, without phonons or spin–orbit coupling, but for the values that name the coupling", "program": "dft", "known_error": "In our tests on 150 semiconductors to which it gave 1 to 4 eV, HSE06 missed the measured gap by 0.3 eV on average, and was up to about 1 eV too narrow in ionic ones."}, "notes": ["The change that spin–orbit coupling makes to the gap is from HSE06 made self-consistent with it.", "HSE06's band edges weren't searched for again with the coupling, so its gap with that may really be narrower.", "In our tests on 16 gaps under 4 eV, HSE06 with the coupling was 0.2 eV narrower than measured on average, and it can be 1 eV narrower in an ionic crystal."], "caution": "The crystal's structure or ground state is in some doubt; see the notes after the results.", "values": {"band_gap_eV": 1.14, "gap_type": "direct", "valence_top_at": "Γ", "conduction_bottom_at": "Γ", "least_direct_gap_eV": 1.14, "band_gap_with_spin_orbit_eV": 1.01, "least_direct_gap_with_spin_orbit_eV": 1.01}, "structure": {"cell": {"a": 8.643, "b": 7.488, "c": 7.061}, "sites": [["Hg", "2a", 0, 0.1661, 0], ["Cd", "2a", 0, 0.8335, 0.5008], ["Cd", "4b", 0.25, 0.6665, 0.0006], ["Se", "2a", 0, 0.1665, 0.6222], ["Se", "2a", 0, 0.8311, 0.1261], ["Se", "4b", 0.2485, 0.6658, 0.626]], "relaxed_in": "r²SCAN+rVV10", "starting_structure": "a calculated one from the Alexandria database"}, "ground_state": {"method": "r²SCAN+rVV10", "program": "dft", "energy_above_hull_meV_per_atom": 11, "band_gap_eV": 0.64, "band_gap_with_spin_orbit_eV": 0.53, "magnetic_order": "none"}, "notes_on_the_results": {"notes": ["The remaining notes are on the crystal's structure and ground state.", "The ground state's band edges weren't searched for again with spin–orbit coupling, so its gap with that may be too wide."]}, "run_times": {"this_property": ["HSE06 single point with band energies (16 atoms, 36 k-points, bands at 2 k-points): 57 s on 32 vCPUs (AMD EPYC).", "HSE06 single point (16 atoms, 8 k-points): 22 s on 16 vCPUs (AMD EPYC).", "HSE06+SOC single point (16 atoms, 8 k-points): 83 s on 32 vCPUs (AMD EPYC).", "Together these used 81 vCPU-minutes."]}}